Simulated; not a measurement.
{"formula": "Cd(HF)(AsF6)2", "space_group": "P2_1/c", "property": "point defect", "of": {"defect": "H vacancy"}, "method": {"name": "HSE06 supercell at one k-point, with the atoms held where r²SCAN left them after a search in PBEsol, and corrected for its size", "program": "VASP 6.6.1, with our DFT code for the band gap and the permittivities, and pydefect 0.10.1 for the correction"}, "notes": ["The remaining notes are on the crystal's structure and ground state.", "The gap of a halide in r²SCAN is typically 25 to 35% too narrow, by our tests."], "caution": "Some of these results are doubtful; see the notes after them.", "structure": {"cell": {"a": 9.411, "b": 9.345, "c": 10.562, "beta": 104.02}, "sites": [["Cd", "4e", 0.2571, 0.1718, 0.0111], ["As", "4e", 0.0036, 0.6252, 0.2986], ["As", "4e", 0.4919, 0.6667, 0.6766], ["H", "4e", 0.1876, 0.036, 0.5941], ["F", "4e", 0.0476, 0.2249, 0.0756], ["F", "4e", 0.0487, 0.5252, 0.176], ["F", "4e", 0.1054, 0.2588, 0.8166], ["F", "4e", 0.1063, 0.5118, 0.4203], ["F", "4e", 0.1485, 0.0214, 0.2054], ["F", "4e", 0.1502, 0.7341, 0.3126], ["F", "4e", 0.2402, 0.0773, 0.5381], ["F", "4e", 0.3452, 0.723, 0.1569], ["F", "4e", 0.3497, 0.0654, 0.8178], ["F", "4e", 0.3896, 0.5407, 0.5676], ["F", "4e", 0.3954, 0.2069, 0.2201], ["F", "4e", 0.4582, 0.5799, 0.807], ["F", "4e", 0.4621, 0.253, 0.9587]], "relaxed_in": "r²SCAN", "starting_structure": "a measured one from the Crystallography Open Database"}, "values": {"stable_charges": null, "transition_levels": null}, "ground_state": {"method": "r²SCAN", "program": "our DFT code", "energy_above_hull_meV_per_atom": 0, "magnetic_order": "none"}, "notes_on_the_results": {"notes": ["Charges from +1 to −1 were calculated, in a supercell of 68 atoms whose images lie 9.3 Å apart. There, at one mean-value k-point, away from Γ, VASP relaxed six defect structures with PBEsol, and then, with r²SCAN, the best at each charge that the defect held. A relaxation stops, often at its first step in the second functional, once it is predicted to gain under 4 meV more in the first or 8 meV in the second, and that gain is counted. One that runs out of steps may have up to 50 meV left. The size correction (after Kumagai and Oba) uses a static permittivity taken as 4.4 to 8.2 by axis. In our DFT code's perturbation theory with r²SCAN a polar vibration is too near zero in frequency to fix the permittivity, and that vibration is taken as real and very soft.", "VASP then ran HSE06 on three of the defect's structures and on the perfect cell, with the atoms held. Those are the states that were stable in r²SCAN or might become so, and the hybrid hasn't tested any other charge. The valence-band top is the perfect cell's highest level, moved by r²SCAN's step from its k-point to the true top, and the gap of 7.0 eV is HSE06's by our DFT code.", "Its levels in HSE06 aren't settled, since not every run finished soundly.", "Counting from the valence-band top, the study from r²SCAN's energies, in the same gap, has (+1/0) at 0.05 eV; (0/−1) at 3.40 eV.", "These further numbers aren't settled. By HSE06's own states, at 0 and −1, (0/−1) lies 3.38 eV above the valence-band top."], "on_the_method": {"known_error": "This sort of defect wasn't checked systematically, but donors' levels deeper than 0.1 eV were 0.3 eV from measured ones on average, and anion vacancies' 0.5 eV."}}, "run_times": {"this_property": ["Our DFT code, r²SCAN single point (68 atoms, 12 k-points): 10 s on 16 vCPUs (AMD EPYC).", "Our DFT code, HSE06 single point with band energies (68 atoms, 6 k-points, bands at 1 k-point): 4.4 min on 32 vCPUs (Intel Xeon).", "Our DFT code, r²SCAN single point with band energies (68 atoms, 3×3×3 k-mesh, bands at 4 k-points): 13 s on 16 vCPUs (AMD EPYC).", "Our DFT code, r²SCAN DFPT Γ-point phonons, permittivity and Born charges with their ground state (68 atoms, 12 k-points, further k-points of its own for the field's response): 5.4 min on 16 vCPUs (AMD EPYC).", "pydefect, finite-size charge corrections, 6 runs: 3 to 5 s each on 4 vCPUs (AMD EPYC), summing to 22 s.", "Its runs, timed or not, include those on the perfect crystal, and the semilocal search for the defect's structures."]}}